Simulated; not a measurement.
{"formula": "Mg8Cu2In", "space_group": "C2/m", "property": "orbital make-up of the electronic states", "method": {"name": "r²SCAN, with Löwdin's projections of the states", "program": "our DFT code", "known_error": "In our tests on 61 crystals, our DFT code and VASP agreed within 0.05 eV on a centre and 1 point on a share nine times in ten, but another choice of orbitals often changes a share by 10 to 60% of itself, and typically moves a centre by 0.1 eV, or by 0.3 for an early metal's d and 0.7 for a metal's p."}, "notes": ["Our DFT code projects the states on free atoms' orbitals, made orthogonal by Löwdin's method, and our own script averages over energy, so counts and shares are approximate.", "A shell's centre is the mean energy of the middle 80% of its filled states, over all its element's atoms, and its marks are the means around their 10% and 90% points. Its count includes its share of the bonds, so a formally empty shell has one too.", "Energies are from the Fermi level, and states are counted down to −12 eV, or −17 for In 5s and In 5p. A shell may have gaps between its marks, so its centre is a mean and needn't be a level. Weight in a distant band can pull a mark far out, and the centre too.", "Densities of states are of both spins, and are converged to about 5%, except beside narrow peaks and in dips. Those at the Fermi level are averaged over about 0.1 eV, so beside a steep edge they take in its tail.", "These states are calculated without spin–orbit coupling, which would split In 5p."], "caution": "Some of these results are doubtful; see the notes after them.", "values": {"filled_shells": {"Cu 3d": {"electrons_per_atom": 9.9, "centre_eV": -3.43, "lower_mark_eV": -3.7, "upper_mark_eV": -3.1}, "In 5s": {"electrons_per_atom": 1.7, "centre_eV": -5.69, "lower_mark_eV": -7.6, "upper_mark_eV": -2.1}, "In 5p": {"electrons_per_atom": 3.7, "centre_eV": -2.44, "lower_mark_eV": -4.8, "upper_mark_eV": -0.7}}, "states_at_the_fermi_level_per_eV_per_atom": 0.38, "mean_states_per_eV_per_atom_in_ranges_from_the_fermi_level": {"−1.5 to 0 eV": 0.35, "−0.3 to 0 eV": 0.34, "0 to 0.3 eV": 0.39, "0 to 1.5 eV": 0.38}, "shares_at_the_fermi_level_percent": {"In 5p": 13, "Cu 3d": 2, "In 5s": 2, "the rest": 84}, "states_at_the_fermi_level_per_eV_per_atom_of_its_element": {"Cu 3d": 0.039, "In 5s": 0.07, "In 5p": 0.54}}, "structure": {"cell": {"a": 7.971, "b": 12.081, "c": 4.924, "beta": 105.62}, "sites": [["Mg", "4g", 0, 0.2481, 0], ["Mg", "4i", 0.3913, 0, 0.2018], ["Mg", "8j", 0.1976, 0.1296, 0.5838], ["Cu", "4h", 0, 0.3128, 0.5], ["In", "2a", 0, 0, 0]], "relaxed_in": "r²SCAN", "starting_structure": "a calculated one from the Alexandria database"}, "ground_state": {"method": "r²SCAN", "program": "our DFT code", "energy_above_hull_meV_per_atom": 73, "magnetic_order": "none"}, "notes_on_the_results": {"notes": ["Within 1.5 eV of the Fermi level the density of states, per eV and atom and averaged over about 0.1 eV, is highest (0.41) at +0.85 eV. Within 1.5 eV of the Fermi level it is lowest (0.31) at the upper end of that range.", "The rest of the states lies in shells that aren't named, such as most elements' outer s, or in no orbital, as between the atoms. At the Fermi level it is so large that the named shells are a poor description. Most metals' empty p shells aren't projected on, so their neighbours' counts and shares take in part of that weight."]}, "run_times": {"this_property": ["Our DFT code, r²SCAN single point with density of states (11 atoms, 288 k-points, 1,400-point k-mesh for the density of states): 33 s on 16 vCPUs (AMD EPYC)."]}}